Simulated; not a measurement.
{"series": "dissociative adsorption, as the crystal changes (reaction: Al(CH₃)₃(g) → Al(CH₃)₂* + CH₃*; face: (0001)-2×2 with metal adatoms; cover of the other sites: none; site: an adatom and the nearest rest atom)", "what_changes": "the crystal", "about": "These values are gathered from the members' own records, and the series may have further members that aren't given here. A pair of members is compared in the methods that have both. The methods disagree on it if two put it in opposite orders, each by more than any stated margin, and it's otherwise too close to tell if one is within that margin. Signs are counted likewise. A percentage is null where the mean size is within the margin. Agreement between methods doesn't show that they're right.", "quantities": [{"quantity": "the barrier from the lowest earlier minimum on the surface to the saddle, in eV", "methods_and_checks": ["Plane-wave PAW DFT on slabs in the DFT code, with no zero-point terms. A learned potential proposed the structures, r²SCAN+rVV10 converged them, and any other method is a single point on those. This sort of step missed our check against measurements. Against 3 measured activation energies of hydrides' and HCl's sticking on Si(001) and Ge(001), with zero-point terms added and the lowest of our mechanisms for each, r²SCAN+rVV10 was off by 0.33 eV on average (98% of their mean size), and too low in each. On the same structures the error was 0.26 eV (77%) in HSE06-D3(BJ), 0.21 eV (62%) in rev-vdW-DF2, 0.19 eV (57%) in RPBE. An apparent activation energy of sticking is only a rough measure of the saddle's energy from the gas. RPBE has no dispersion term, so can put a state that dispersion binds, as it does a large adsorbed molecule, far too high. The methods' agreement is therefore also counted without it."], "members": [{"member": "GaN, at an adatom and the nearest rest atom (bare Ga and bare Ga)", "note": "Its own record lists a doubt. Its path starts with one bond already parted, for which no saddle was located. ", "r²SCAN+rVV10": 0.04, "HSE06-D3(BJ)": 0.02, "rev-vdW-DF2": -0.02, "RPBE": -0.06, "ωB97M-V": 0.01}, {"member": "InN, at an adatom and the nearest rest atom (bare In and bare In)", "r²SCAN+rVV10": 0.28, "HSE06-D3(BJ)": 0.22, "rev-vdW-DF2": 0.35, "RPBE": 0.52}], "agreement": {"margin": 0.03, "all methods but RPBE": {"on_each_member's_sign": {"agree": 1, "disagree": 0, "too_close_to_tell": 1}, "on_each_pair's_order": {"agree": 1, "disagree": 0}}, "all methods": {"on_each_member's_sign": {"agree": 1, "disagree": 1}, "on_each_pair's_order": {"agree": 1, "disagree": 0}}, "HSE06-D3(BJ) against r²SCAN+rVV10": {"on_each_member's_sign": {"agree": 1, "disagree": 0, "too_close_to_tell": 1}, "on_each_pair's_order": {"agree": 1, "disagree": 0}, "mean_difference": -0.04, "mean_absolute_difference_as_percent_of_the_mean_size": 25.0, "mean_absolute_difference_in_changes_between_members_as_percent_of_their_mean_size": 16.7}, "rev-vdW-DF2 against r²SCAN+rVV10": {"on_each_member's_sign": {"agree": 1, "disagree": 0, "too_close_to_tell": 1}, "on_each_pair's_order": {"agree": 1, "disagree": 0}, "mean_difference": 0.005, "mean_absolute_difference_as_percent_of_the_mean_size": 40.6, "mean_absolute_difference_in_changes_between_members_as_percent_of_their_mean_size": 54.2}, "RPBE against r²SCAN+rVV10": {"on_each_member's_sign": {"agree": 1, "disagree": 1}, "on_each_pair's_order": {"agree": 1, "disagree": 0}, "mean_difference": 0.07, "mean_absolute_difference_as_percent_of_the_mean_size": 106.2, "mean_absolute_difference_in_changes_between_members_as_percent_of_their_mean_size": 141.7}}}, {"quantity": "the largest rise on the whole way from the reactants to the products, any desorption included, in eV", "methods_and_checks": ["Plane-wave PAW DFT on slabs in the DFT code, with no zero-point terms. A learned potential proposed the structures, r²SCAN+rVV10 converged them, and any other method is a single point on those. This sort of step missed our check against measurements. Against 3 measured activation energies of hydrides' and HCl's sticking on Si(001) and Ge(001), with zero-point terms added and the lowest of our mechanisms for each, r²SCAN+rVV10 was off by 0.33 eV on average (98% of their mean size), and too low in each. On the same structures the error was 0.26 eV (77%) in HSE06-D3(BJ), 0.21 eV (62%) in rev-vdW-DF2, 0.19 eV (57%) in RPBE. An apparent activation energy of sticking is only a rough measure of the saddle's energy from the gas. RPBE has no dispersion term, so can put a state that dispersion binds, as it does a large adsorbed molecule, far too high. The methods' agreement is therefore also counted without it."], "members": [{"member": "GaN, at an adatom and the nearest rest atom (bare Ga and bare Ga)", "note": "Its own record lists a doubt. Its path starts with one bond already parted, for which no saddle was located. ", "r²SCAN+rVV10": 0.04, "HSE06-D3(BJ)": 0.02, "rev-vdW-DF2": 0.0, "RPBE": 0.0, "ωB97M-V": 0.01}, {"member": "InN, at an adatom and the nearest rest atom (bare In and bare In)", "r²SCAN+rVV10": 0.28, "HSE06-D3(BJ)": 0.22, "rev-vdW-DF2": 0.36, "RPBE": 0.58}], "agreement": {"margin": 0.03, "all methods but RPBE": {"on_each_member's_sign": {"agree": 1, "disagree": 0, "too_close_to_tell": 1}, "on_each_pair's_order": {"agree": 1, "disagree": 0}}, "all methods": {"on_each_member's_sign": {"agree": 1, "disagree": 0, "too_close_to_tell": 1}, "on_each_pair's_order": {"agree": 1, "disagree": 0}}, "HSE06-D3(BJ) against r²SCAN+rVV10": {"on_each_member's_sign": {"agree": 1, "disagree": 0, "too_close_to_tell": 1}, "on_each_pair's_order": {"agree": 1, "disagree": 0}, "mean_difference": -0.04, "mean_absolute_difference_as_percent_of_the_mean_size": 25.0, "mean_absolute_difference_in_changes_between_members_as_percent_of_their_mean_size": 16.7}, "rev-vdW-DF2 against r²SCAN+rVV10": {"on_each_member's_sign": {"agree": 1, "disagree": 0, "too_close_to_tell": 1}, "on_each_pair's_order": {"agree": 1, "disagree": 0}, "mean_difference": 0.02, "mean_absolute_difference_as_percent_of_the_mean_size": 37.5, "mean_absolute_difference_in_changes_between_members_as_percent_of_their_mean_size": 50.0}, "RPBE against r²SCAN+rVV10": {"on_each_member's_sign": {"agree": 1, "disagree": 0, "too_close_to_tell": 1}, "on_each_pair's_order": {"agree": 1, "disagree": 0}, "mean_difference": 0.13, "mean_absolute_difference_as_percent_of_the_mean_size": 106.2, "mean_absolute_difference_in_changes_between_members_as_percent_of_their_mean_size": 141.7}}}, {"quantity": "the saddle's energy from the gas, in eV", "methods_and_checks": ["Plane-wave PAW DFT on slabs in the DFT code, with no zero-point terms. A learned potential proposed the structures, r²SCAN+rVV10 converged them, and any other method is a single point on those. This sort of step missed our check against measurements. Against 3 measured activation energies of hydrides' and HCl's sticking on Si(001) and Ge(001), with zero-point terms added and the lowest of our mechanisms for each, r²SCAN+rVV10 was off by 0.33 eV on average (98% of their mean size), and too low in each. On the same structures the error was 0.26 eV (77%) in HSE06-D3(BJ), 0.21 eV (62%) in rev-vdW-DF2, 0.19 eV (57%) in RPBE. An apparent activation energy of sticking is only a rough measure of the saddle's energy from the gas. RPBE has no dispersion term, so can put a state that dispersion binds, as it does a large adsorbed molecule, far too high. The methods' agreement is therefore also counted without it."], "members": [{"member": "GaN, at an adatom and the nearest rest atom (bare Ga and bare Ga)", "note": "Its own record lists a doubt. Its path starts with one bond already parted, for which no saddle was located. ", "r²SCAN+rVV10": -1.75, "HSE06-D3(BJ)": -2.0, "rev-vdW-DF2": -1.46, "RPBE": -0.58, "ωB97M-V": -1.88}, {"member": "InN, at an adatom and the nearest rest atom (bare In and bare In)", "r²SCAN+rVV10": -1.01, "HSE06-D3(BJ)": -1.34, "rev-vdW-DF2": -0.61, "RPBE": 0.27}], "agreement": {"margin": 0.03, "all methods but RPBE": {"on_each_member's_sign": {"agree": 2, "disagree": 0}, "on_each_pair's_order": {"agree": 1, "disagree": 0}}, "all methods": {"on_each_member's_sign": {"agree": 1, "disagree": 1}, "on_each_pair's_order": {"agree": 1, "disagree": 0}}, "HSE06-D3(BJ) against r²SCAN+rVV10": {"on_each_member's_sign": {"agree": 2, "disagree": 0}, "on_each_pair's_order": {"agree": 1, "disagree": 0}, "mean_difference": -0.29, "mean_absolute_difference_as_percent_of_the_mean_size": 21.0, "mean_absolute_difference_in_changes_between_members_as_percent_of_their_mean_size": 10.8}, "rev-vdW-DF2 against r²SCAN+rVV10": {"on_each_member's_sign": {"agree": 2, "disagree": 0}, "on_each_pair's_order": {"agree": 1, "disagree": 0}, "mean_difference": 0.345, "mean_absolute_difference_as_percent_of_the_mean_size": 25.0, "mean_absolute_difference_in_changes_between_members_as_percent_of_their_mean_size": 14.9}, "RPBE against r²SCAN+rVV10": {"on_each_member's_sign": {"agree": 1, "disagree": 1}, "on_each_pair's_order": {"agree": 1, "disagree": 0}, "mean_difference": 1.23, "mean_absolute_difference_as_percent_of_the_mean_size": 88.8, "mean_absolute_difference_in_changes_between_members_as_percent_of_their_mean_size": 14.9}}}, {"quantity": "the reaction energy, in eV", "methods_and_checks": ["Plane-wave PAW DFT on slabs in the DFT code, with no zero-point terms. A learned potential proposed the structures, r²SCAN+rVV10 converged them, and any other method is a single point on those. This sort of step missed our check against measurements. Against 3 measured activation energies of hydrides' and HCl's sticking on Si(001) and Ge(001), with zero-point terms added and the lowest of our mechanisms for each, r²SCAN+rVV10 was off by 0.33 eV on average (98% of their mean size), and too low in each. On the same structures the error was 0.26 eV (77%) in HSE06-D3(BJ), 0.21 eV (62%) in rev-vdW-DF2, 0.19 eV (57%) in RPBE. An apparent activation energy of sticking is only a rough measure of the saddle's energy from the gas. RPBE has no dispersion term, so can put a state that dispersion binds, as it does a large adsorbed molecule, far too high. The methods' agreement is therefore also counted without it."], "members": [{"member": "GaN, at an adatom and the nearest rest atom (bare Ga and bare Ga)", "note": "Its own record lists a doubt. ", "r²SCAN+rVV10": -2.04, "HSE06-D3(BJ)": -2.33, "rev-vdW-DF2": -1.73, "RPBE": -0.84, "ωB97M-V": -2.07}, {"member": "InN, at an adatom and the nearest rest atom (bare In and bare In)", "r²SCAN+rVV10": -1.02, "HSE06-D3(BJ)": -1.36, "rev-vdW-DF2": -0.6, "RPBE": 0.33}], "agreement": {"margin": 0.03, "all methods but RPBE": {"on_each_member's_sign": {"agree": 2, "disagree": 0}, "on_each_pair's_order": {"agree": 1, "disagree": 0}}, "all methods": {"on_each_member's_sign": {"agree": 1, "disagree": 1}, "on_each_pair's_order": {"agree": 1, "disagree": 0}}, "HSE06-D3(BJ) against r²SCAN+rVV10": {"on_each_member's_sign": {"agree": 2, "disagree": 0}, "on_each_pair's_order": {"agree": 1, "disagree": 0}, "mean_difference": -0.315, "mean_absolute_difference_as_percent_of_the_mean_size": 20.6, "mean_absolute_difference_in_changes_between_members_as_percent_of_their_mean_size": 4.9}, "rev-vdW-DF2 against r²SCAN+rVV10": {"on_each_member's_sign": {"agree": 2, "disagree": 0}, "on_each_pair's_order": {"agree": 1, "disagree": 0}, "mean_difference": 0.365, "mean_absolute_difference_as_percent_of_the_mean_size": 23.9, "mean_absolute_difference_in_changes_between_members_as_percent_of_their_mean_size": 10.8}, "RPBE against r²SCAN+rVV10": {"on_each_member's_sign": {"agree": 1, "disagree": 1}, "on_each_pair's_order": {"agree": 1, "disagree": 0}, "mean_difference": 1.28, "mean_absolute_difference_as_percent_of_the_mean_size": 83.3, "mean_absolute_difference_in_changes_between_members_as_percent_of_their_mean_size": 14.7}}}]}